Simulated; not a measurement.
{"formula": "Ba2BiSe4", "space_group": "Pbam", "property": "electric field gradients and quadrupole couplings", "method": {"name": "r²SCAN+rVV10", "program": "dft", "known_error": "In our tests on 74 crystals, 83 quadrupole couplings of various elements lay typically 10% from the measured ones, and within 25% four times in five, though small ones can be far off."}, "notes": ["The gradients are for atoms at rest. Vzz is the tensor's principal value of largest size. A coupling is the size of eQVzz/h, for the isotope's tabulated quadrupole moment Q (Stone, IAEA, INDC(NDS)-0833, 2021, and for Bi arXiv:2503.19488). A site's number counts its element's sites in the structure's order. The gradients are calculated with harder PAW data than usual, which can change the gradients at elements other than Bi by about a tenth.", "Spin–orbit coupling is left out, which can move the gradients at and beside Bi. In our tests it moved some heavy elements' by next to nothing, and Bi's in Bi₂Se₃ by over half."], "caution": "Some of these results are doubtful; see the notes after them.", "structure": {"cell": {"a": 8.201, "b": 12.395, "c": 4.507}, "sites": [["Ba", "4g", 0.0911, 0.3217, 0], ["Bi", "2b", 0, 0, 0.5], ["Se", "4g", 0.2184, 0.0604, 0], ["Se", "4h", 0.1329, 0.7903, 0.5]], "relaxed_in": "r²SCAN+rVV10", "starting_structure": "a calculated one from the Alexandria database"}, "values": {"sites": {"Ba": {"Vzz_1e21_V_per_m2": -7.33, "asymmetry": 0.37, "isotope": "137Ba", "quadrupole_coupling_size_MHz": 41.8, "highest_NQR_line_MHz": 21.4}, "Bi": {"Vzz_1e21_V_per_m2": -22.2, "asymmetry": 0.08, "Vzz_axis": "towards a neighbouring Se", "isotope": "209Bi", "quadrupole_coupling_size_MHz": 226, "highest_NQR_line_MHz": 37.7}, "Se1": {"Vzz_1e21_V_per_m2": -20.9, "asymmetry": 0.91}, "Se2": {"Vzz_1e21_V_per_m2": 30.8, "asymmetry": 0.09}}}, "ground_state": {"method": "r²SCAN+rVV10", "program": "dft", "energy_above_hull_meV_per_atom": 116, "magnetic_order": "none"}, "notes_on_the_results": {"notes": ["Among the atoms of Bi, Vzz lies along 2 different directions.", "By Löwdin's projections, Bi's p orbital along the axis of Vzz holds 0.79 electrons, and the two across it 0.76 each on average. These counts move charge from anions to cations, so they compare only between sites with like neighbours, and to about 0.03 electron. In our tests an imbalance of under 0.2 electron followed the gradient poorly.", "At Ba, Se1 and Se2, a coarser mesh of k-points may change the gradient by up to a quarter, or by 0.04 × 10²¹ V/m² where it is small.", "Where the asymmetry is near 1, Vzz's sign and axis say little."]}, "run_times": {"this_property": ["r²SCAN+rVV10 single point with electric field gradients, 2 runs (14 atoms, 800 eV cutoff): 61 s (192 k-points) and 1.8 min (432 k-points) on 16 vCPUs (Intel Xeon).", "r²SCAN+rVV10 single point (14 atoms, 192 k-points): 32 s on 16 vCPUs (Intel Xeon).", "Together these used 54 vCPU-minutes."]}}